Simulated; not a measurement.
{"formula": "RbCeCoO4", "space_group": "P2_1/m", "property": "refractive index and optical absorption", "method": {"name": "r²SCAN+U by independent particles, moved to HSE06's gap, without excitons, local fields, phonons or spin–orbit coupling", "program": "dft", "known_error": "We have no test on magnets, and in our tests on 54 other crystals with direct gaps over 1.2 eV, it missed the refractive index measured below the gap by 3% on average."}, "notes": ["In a magnet one shift for all transitions is crude, and those within an ion's own shell, which colour many such crystals, are missing. r²SCAN+U misplaces the f levels of Ce, so the transitions from or to them are unreliable.", "The onsets share the error of HSE06's gap. In our tests on 44 magnetic insulators of 3d metals, HSE06 missed the measured gap, mostly an edge of absorption, by 0.7 eV on average, and was usually too wide.", "The remaining notes are on the crystal's structure and ground state.", "In our tests on oxides, the gap in r²SCAN with a U missed measured ones by 0.5 eV on average, and was about as often too wide as too narrow.", "r²SCAN+U can choose the wrong magnetic order, or give one to a crystal that really has none."], "structure": {"cell": {"a": 5.619, "b": 5.739, "c": 7.55, "beta": 103.87}, "sites": [["Rb", "2e", 0.1472, 0.25, 0.098], ["Ce", "2e", 0.8018, 0.25, 0.5285], ["Co", "2e", 0.3691, 0.25, 0.7023], ["O", "2e", 0.41, 0.25, 0.455], ["O", "2e", 0.6878, 0.25, 0.8033], ["O", "4f", 0.135, 0.013, 0.682]], "relaxed_in": "r²SCAN+U (U = 1 eV on Ce and 2.3 eV on Co)", "starting_structure": "a calculated one from the Alexandria database"}, "values": {"refractive_index_at_long_wavelengths": 2.01, "electronic_permittivity": 4.04, "refractive_index_at_589_nm": 2.12, "refractive_index_at_589_nm_by_polarisation": {"nearly perpendicular to the ab plane": 1.98, "along b": 2.06, "at 6° from a": 2.29}, "birefringence_at_long_wavelengths": 0.248, "birefringence_at_589_nm": 0.305, "abbe_number": 11, "onset_of_direct_absorption_at_1_per_μm_eV": 3.18, "onset_above_band_gap_eV": 0.02, "onset_of_direct_absorption_at_10_per_μm_eV": 3.39, "direct_absorption_at_589_nm_per_μm": 0, "efficiency_of_an_ideal_solar_cell_0.5_μm_thick_by_direct_absorption_percent": 2.9}, "ground_state": {"method": "r²SCAN+U", "program": "dft", "energy_above_hull_meV_per_atom": 134, "magnetic_order": "antiferromagnetic"}, "notes_on_the_results": {"notes": ["Every transition is moved up by 1.29 eV, which makes the least direct gap 3.18 eV, as in HSE06. That is also its band gap, to within 0.02 eV.", "The transition across r²SCAN+U's least direct gap is weak: its Kane energy 2|p|²/m is 0.03 eV, as a mean over polarisations. That is summed over the 2 transitions within about 0.03 eV of the lowest. No transition at that point up to 3.0 eV higher has a mean Kane energy of 1 eV.", "Some polarisation reaches 1 per μm at 3.18 eV, and at 3.30 eV all of them do, a spread of 0.12 eV. The first polarisation lies nearly perpendicular to the ac plane and the last at 9° from c, 87° apart.", "Up to 10 eV, the mean ε₂, smoothed by 0.1 eV, has peaks of 4.2 at 4.5 eV, 2.2 at 7.1 eV and 1.8 at 8.2 eV.", "Sunlight (AM1.5G) offers 1.2 mA/cm² above the band gap of 3.16 eV, of which a film 500 nm thick on a mirror, with no reflection at its front, absorbs 1.1. With only the radiative loss of a perfect absorber with that gap, a film's efficiency would be 2.9%."]}, "run_times": {"this_property": ["HSE06 single point with band energies (28 atoms, 18 k-points, bands at 6 k-points, spin-polarised): 17 min on 16 vCPUs (Intel Xeon).", "r²SCAN+U single point with independent-particle optics, 2 runs (28 atoms, 80 k-points, spin-polarised): 1.7 min (1 k-point for the optics, 111 empty bands) and 61 min (164 empty bands, k·p interpolation between the k-points) on 16 vCPUs (Intel Xeon).", "Together these used 21 vCPU-hours."]}}